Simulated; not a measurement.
{"formula": "BaZn2P2", "space_group": "I4/mmm", "property": "surface energy and band edges", "of": {"face": "(1 0 3)", "termination": "Zn, with P at 0.52 Å beneath it as cut"}, "method": {"name": "r²SCAN on a slab, with HSE06 for the band edges that are marked so", "program": "dft", "known_error": "In our tests on ten faces, ionisation energies were on average 0.4 eV off in HSE06 and 0.8 in r²SCAN, and up to 1.1 and 1.7 too low (MgO), and seven faces' affinities 0.3 and 0.4 eV off on average, and up to 0.9 and 1.2; the surface energy is untested."}, "notes": ["The cut breaks 11.2 Ba–P (3.40 Å), 5.6 Zn–P (2.47 Å) and 5.6 Zn–Zn (2.83 Å) bonds per nm², for the two new faces together.", "The Zn–Zn pairs were taken for bonds by their distances alone. Here those atoms are at most weakly bonded to each other, so those pairs are better read as contacts.", "The slab is bare and stoichiometric. A learned potential (PET-OMat) chose its cut and starting positions, from which r²SCAN relaxed it, with its middle held. A reconstruction may have been missed.", "The remaining notes are on the crystal's structure and ground state.", "A real form can lie above another if it is made at high pressure or temperature. DFT can also misrank two forms, as r²SCAN puts rutile above anatase, and hcp Co above bcc."], "caution": "The crystal's structure or ground state is in some doubt; see the notes after the results.", "structure": {"cell": {"a": 4.002, "c": 13.279}, "sites": [["Ba", "2a", 0, 0, 0], ["Zn", "4d", 0, 0.5, 0.25], ["P", "4e", 0, 0, 0.3586]], "relaxed_in": "r²SCAN", "starting_structure": "a measured one from the Crystallography Open Database", "slab": {"atoms": 35, "thickness_A": 20.8, "surface_cell": {"a": 4.0, "b": 9.17, "gamma": 102.6}}}, "values": {"surface_energy_J_per_m2": 0.53, "ionisation_energy_eV": 3.79, "electron_affinity_eV": 3.65, "ionisation_energy_hse06_eV": 3.98, "electron_affinity_hse06_eV": 3.44, "gap_at_face_eV": 0.14, "tensile_surface_stress_averaged_over_directions_N_per_m": 0.9, "outer_atoms_move_out_from_slab_middle_A": {"Zn": -0.25}}, "measured": ["Measured on BaZn2P2 (I4/mmm): ionisation energy 4.9 eV (powder, photoelectron yield spectroscopy)."], "ground_state": {"method": "r²SCAN", "program": "dft", "energy_above_hull_meV_per_atom": 25, "magnetic_order": "none"}, "notes_on_the_results": {"notes": ["The remaining notes are on the crystal's structure and ground state.", "The crystal lies 25 meV per atom above another structure of this formula, one built by analogy with a form of BaZn₂As₂, in space group Pnma.", "In r²SCAN, a gap as narrow as this crystal's is often half the real one, or less."]}, "run_times": {"this_property": ["The learned potential PET-OMat, first guess at the structure, which DFT may not use (5 atoms): 6 s on 4 vCPUs (Intel Xeon).", "The learned potential PET-OMat, screening and relaxations of candidate slabs, 3 runs (at most 128 atoms): from 24 s (1 face) to 1.9 min (12 faces) on 16 vCPUs (Intel Xeon), summing to 2.9 min.", "r²SCAN relaxation in a fixed cell, 8 runs (cell with vacuum): from 11 s (20 atoms, 16 k-points, 4 steps) to 47 s (60 atoms, 12 k-points, 5 steps) on 16 vCPUs (AMD EPYC), summing to 3.4 min.", "r²SCAN single point, 7 runs (cell with vacuum): from 12 s (30 atoms, 25 k-points) to 50 s (60 atoms, 16 k-points) on 16 vCPUs (AMD EPYC), summing to 3.0 min.", "r²SCAN single point, 9 runs: from 9 s (5 atoms, 336 k-points) to 37 s (20 atoms, 28 k-points, cell with vacuum) on 4 vCPUs (AMD EPYC), summing to 3.0 min.", "r²SCAN single point with band energies, 4 runs (cell with vacuum): from 40 s (30 atoms, 25 k-points, bands at 28 k-points) to 89 s (60 atoms, 16 k-points, bands at 20 k-points) on 16 vCPUs (AMD EPYC), summing to 3.6 min.", "r²SCAN single point with band energies (5 atoms, 147 k-points, bands at 1 k-point): 7 s on 4 vCPUs (AMD EPYC).", "HSE06 single point with band energies, 2 runs (5 atoms, 147 k-points): 13 s (bands at 4 k-points) and 14 s (bands at 3 k-points) on 16 vCPUs (AMD EPYC).", "HSE06 single point, 4 runs (cell with vacuum): from 91 s (20 atoms, 9 k-points) to 32 min (40 atoms, 6 k-points) on 16 vCPUs (AMD EPYC), summing to 46 min.", "Together these used 16 vCPU-hours.", "These runs were for 4 cuts of its faces together."]}}